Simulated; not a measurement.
{"property": "formation energy and charge levels of a defect in a 2D semiconductor or insulator", "host": "monolayer MoS₂ (2H)", "formula": "MoS2", "defect": "Rh on a site of S", "symbol": "Rh_S", "series": ["Atoms on a site of S, in monolayer MoS₂, with what is put in changing", "Monolayers with Rh on the site of an anion, with the host changing"], "method": "Plane-wave PAW DFT in our DFT code, on a free-standing monolayer that repeats only in its plane, with no symmetry and no vibrations. r²SCAN+rVV10 made 66 rough relaxations in a cell of 48 sites at one k-point, from different sites, remade bonds, random moves and net spins, and from the lowest neutral shapes among 120 relaxations in a learned potential. The search had no starts from the learned potential PET-MAD. In 3,051 other cases its starts gave a neutral form over 0.1 eV (4% of a typical gap) below the other first starts' in 1.0%, and such a form of another defect in 2.4%. That test covered only neutral states. r²SCAN+rVV10 relaxed the lowest few at each charge in the main cell of 108 sites at Γ, and HSE06, which has no dispersion here, relaxed the lowest few of those, and each charge's shape at the next. r²SCAN+rVV10 also tried HSE06's lowest. rev-vdW-DF2 relaxed only r²SCAN+rVV10's lowest, or failing that HSE06's. Each of these three functionals has its own lattice, which is held. Forces were brought under 0.025 eV/Å. The charges from −2 to +2 were tried. The screened hybrid is a single point on HSE06's structure. It is r²SCAN with a share of exact exchange that follows the sheet's calculated screening, from 6% at short range to 100% at long range. Spin–orbit coupling is only in the values that name it, which are single points with any moment along the normal. Each listed charge's lowest state in the main cell was tested by our DFT code's search for lower electronic states. A charged cell is corrected to a lone defect by our own form of the dielectric-slab correction (after Komsa and others, Phys. Rev. X 4, 031044), with r²SCAN+rVV10's static polarisabilities and the far atoms' potentials.", "lab_check_and_known_error": "This kind missed its lab check for levels, sites and ionisation energies, and passed it for the type of doping. The levels were measured by tunnelling in Mo and W dichalcogenides on substrates, while these sheets are free, and are themselves uncertain by 0.1 to 0.35 eV. With spin–orbit shifts added, HSE06's one-electron levels missed 21 measured depths by 0.30 eV on average (14% of the gap, against a mark of 10%), mostly by being shallower, and ordered 87% of clearly different pairs rightly. Its charge transition levels missed 12 by 0.29 eV (15%), the screened hybrid's by 0.27 (14%), and both ordered only 55% rightly. HSE06 had the measured type of doping in 24 of 26 cases, and the site, shape or spin in 10 of 14, some of them measured on thicker crystals, and two hosts' ionisation energies missed by 3% on average. Before doubtful measurements were set aside those were 25 of 29, 10 of 15 and, for three hosts, 6%. No formation energy was checked against a measurement. In r²SCAN+rVV10, and mostly in Mo and W dichalcogenides, a cell about twice as large moved formation energies and levels by 0.02 eV on average (under 1% of the mean energy or gap), though a shallow carrier's can move by 0.2. In that functional VASP repeated 49 formation energies to 0.02 eV on average (0.7% of their mean size), and 99 levels to under 0.01 eV (0.3% of the gap). In 59 cases from across this kind, a search with three times the starts found an HSE06 state that was over 0.1 eV lower (4% of a typical gap) at 10 of 195 charges, by up to 0.85 eV, though at none in a Mo or W dichalcogenide.", "definitions": "A defect counts as named while its guests stay near their sites and no other atom leaves its own by most of a bond. Other defects of the same atoms, such as swaps, weren't searched in full. Charge transition levels are thermodynamic, between the lowest shapes and spins found at each charge, and include the weakly screened energy of charging a sheet in vacuum. Of the band gaps, only the screened hybrid's and G₀W₀'s have that energy too, so a level just beyond another method's edge (a negative depth) can be inside a free sheet's gap. The screened hybrid's depths can be a few tenths of an eV too large, as its gap is mostly wider than G₀W₀'s and lacks spin–orbit coupling. A substrate or a dielectric would narrow the gap, and make donors and acceptors shallower. A carrier spreads over the cell if its mean weight on the outer half of the atoms is over 60% of that on all. A charge that is only such a carrier isn't counted, and a method that doesn't hold a charge has no value for its levels. A defect that is positive at mid-gap acts as a donor, and one that is negative as an acceptor, while a neutral one may still be a deep trap. There two charges are given where a level lies within 0.1 eV, and a neutral defect's spread carrier counts as given up. The screening length is 2π times the in-plane polarisability. One-electron levels are Kohn–Sham eigenvalues above that method's valence band, aligned by the far atoms with no charge correction. They're among the ten bands on either side of the last filled one, less those that spread over the cell. Without spin or spin–orbit coupling each holds two electrons. HSE06's solid reservoirs have r²SCAN+rVV10's cells, which are scaled to its own minimum unless they hold layers, chains or molecules. In a limit that is rich in one of the host's elements, the monolayer sets the other's, and no further compound is considered. A method in which the monolayer is unstable against its elements has no such limits. Heights count from the bent sheet, and nearest atoms are in Å from the defect's middle, with z along the normal. Moments are Hirshfeld's. A small v is a vacancy.", "notes": ["HSE06 suits metals poorly, so its formation energies that rest on metallic Rh are less sure, though the levels don't rest on that. In HSE06, r²SCAN+rVV10 and rev-vdW-DF2 that metal has a cohesion of about 4.4, 5.8 and 6.1 eV an atom.", "At the charge +2, HSE06 didn't hold a further hole at the defect.", "At the charge -2, r²SCAN+rVV10 didn't hold a further electron at the defect."], "host_values": {"lattice_constants_Å": {"HSE06": [3.15], "r²SCAN+rVV10": [3.172], "rev-vdW-DF2": [3.17]}, "bonds_in_HSE06_Å": {"Mo–S": [2.39]}, "band_gap_eV": {"HSE06": 2.22, "screened hybrid": 2.75, "r²SCAN+rVV10": 1.77, "rev-vdW-DF2": 1.73, "r²SCAN+rVV10 with spin–orbit coupling": 1.73, "G₀W₀ from r²SCAN, on HSE06's structure": 2.49}, "valence_band_from_the_vacuum_eV": {"HSE06": -6.38, "screened hybrid": -6.66, "r²SCAN+rVV10": -6.16, "rev-vdW-DF2": -6.16, "r²SCAN+rVV10 with spin–orbit coupling": -6.12}, "static_screening_length_in_r²SCAN+rVV10_Å": 42.2, "formation_energy_eV_per_formula_unit": {"HSE06": -2.92, "r²SCAN+rVV10": -2.78, "rev-vdW-DF2": -2.68}}, "formation_energy_when_neutral_eV": {"from fcc Rh and α-S": {"HSE06": 3.4, "r²SCAN+rVV10": 4.03, "rev-vdW-DF2": 3.97}, "on the two limits": "They are lower bounds, since a guest's own compounds with the host's elements may form first, which can raise them by several eV.", "Mo-rich, with Rh from fcc Rh": {"HSE06": 1.94, "r²SCAN+rVV10": 2.64, "rev-vdW-DF2": 2.63}, "S-rich, with Rh from fcc Rh": {"HSE06": 3.4, "r²SCAN+rVV10": 4.03, "rev-vdW-DF2": 3.97}}, "charge_with_the_Fermi_level_at_mid_gap": {"HSE06": "0", "screened hybrid": "0", "r²SCAN+rVV10": "0", "rev-vdW-DF2": "0"}, "charges_stable_within_the_gap": {"HSE06": [1, 0, -1], "screened hybrid": [1, 0, -1]}, "charge_transition_levels": [{"transition": "(+1/0)", "from_the_vacuum_eV": {"HSE06": -6.22, "screened hybrid": -6.19, "r²SCAN+rVV10": -6.21, "rev-vdW-DF2": -6.34, "r²SCAN+rVV10 with spin–orbit coupling": -6.21}, "above_the_valence_band_eV": {"HSE06": 0.16, "screened hybrid": 0.47, "r²SCAN+rVV10": -0.05, "rev-vdW-DF2": -0.18, "r²SCAN+rVV10 with spin–orbit coupling": -0.08}, "below_the_conduction_band_eV": {"HSE06": 2.06, "screened hybrid": 2.28, "r²SCAN+rVV10": 1.82, "rev-vdW-DF2": 1.91, "r²SCAN+rVV10 with spin–orbit coupling": 1.81}}, {"transition": "(0/-1)", "from_the_vacuum_eV": {"HSE06": -4.78, "screened hybrid": -4.86, "r²SCAN+rVV10": -4.95, "rev-vdW-DF2": -5.09, "r²SCAN+rVV10 with spin–orbit coupling": -4.95}, "above_the_valence_band_eV": {"HSE06": 1.59, "screened hybrid": 1.8, "r²SCAN+rVV10": 1.21, "rev-vdW-DF2": 1.07, "r²SCAN+rVV10 with spin–orbit coupling": 1.18}, "below_the_conduction_band_eV": {"HSE06": 0.63, "screened hybrid": 0.95, "r²SCAN+rVV10": 0.56, "rev-vdW-DF2": 0.66, "r²SCAN+rVV10 with spin–orbit coupling": 0.55}}], "agreement_of_the_methods": "HSE06, r²SCAN+rVV10 and rev-vdW-DF2 agree on the sign of the formation energy from the elements, and span 0.63 eV, or 16% of the largest. HSE06, screened hybrid, r²SCAN+rVV10 and rev-vdW-DF2 agree on its charge at mid-gap. From the vacuum, the 4 functionals' (+1/0) levels span 0.15 eV, or 7% of HSE06's gap. From the vacuum, the 4 functionals' (0/-1) levels span 0.31 eV, or 14% of HSE06's gap.", "states": [{"charge": 1, "method": "HSE06", "net_spin_μB": 2, "structure": "One Rh lies 0.44 Å outwards and 0.26 Å sideways from a site of S, with 3 Mo at 2.66 (×2) and 2.84 Å and 2 S at 2.86 Å.", "largest_moments_μB": ["Rh 1.61", "Mo 0.09", "Mo 0.09", "Mo 0.06"], "Bader_charges_e": ["Rh +0.16"], "one_electron_levels_in_the_gap_eV": {"HSE06": ["1.70 (×2): up, empty, 62% on Mo, 27% on S, 11% on Rh", "1.06: down, empty, 63% on Rh, 23% on Mo, 13% on S", "1.23: down, empty, 71% on Rh, 15% on Mo, 13% on S", "1.81 (×2): down, empty, 61% on Mo, 26% on S, 14% on Rh"], "r²SCAN+rVV10 with spin–orbit coupling": ["0.24: empty", "0.31: empty", "1.25 (×2): empty", "1.36 (×2): empty"]}, "charge_correction_eV": 0.82, "nearest_atoms": ["Rh 0.00 0.00 1.92", "Mo -1.74 1.01 -0.08", "Mo -0.22 -1.67 -0.14", "Mo 1.34 1.03 -0.14", "S 1.31 -2.50 1.49", "S 2.82 0.11 1.49", "S -1.74 2.79 1.50", "S -3.28 0.11 1.50", "S 1.32 2.80 1.47", "S -1.77 -2.54 1.47", "S -0.22 0.13 -1.67"]}, {"charge": 0, "method": "HSE06", "net_spin_μB": 1, "structure": "One Rh lies 0.34 Å outwards and 0.06 Å sideways from a site of S, with 3 Mo at 2.59 and 2.67 (×2) Å.", "largest_moments_μB": ["Rh 0.97", "Mo 0.05"], "Bader_charges_e": ["Rh -0.06"], "one_electron_levels_in_the_gap_eV": {"HSE06": ["2.10 (×2): up, empty, 64% on Mo, 24% on S, 12% on Rh", "0.03: down, filled, 44% on Rh, 34% on Mo, 22% on S", "1.96: down, empty, 65% on Rh, 21% on Mo, 14% on S", "2.14: down, empty, 66% on Mo, 22% on S, 11% on Rh"], "r²SCAN+rVV10 with spin–orbit coupling": ["0.08: filled", "0.12: filled", "0.32: filled", "0.88: empty", "1.60 (×2): empty", "1.63: empty", "1.67: empty"]}, "nearest_atoms": ["Rh 0.00 0.00 1.83", "Mo 0.00 -1.72 -0.11", "Mo 1.58 0.95 -0.10", "Mo -1.58 0.96 -0.10", "S -1.55 -2.57 1.49", "S 1.55 -2.58 1.48", "S 1.54 2.72 1.50", "S -1.54 2.72 1.50", "S 3.09 0.06 1.49", "S -3.09 0.06 1.49", "S 0.00 0.08 -1.64"]}, {"charge": -1, "method": "HSE06", "net_spin_μB": 0, "structure": "One Rh lies 0.23 Å outwards from a site of S, with 3 Mo at 2.58 Å.", "Bader_charges_e": ["Rh -0.25"], "one_electron_levels_in_the_gap_eV": {"HSE06": ["0.51 (×2): filled, 59% on Rh, 26% on Mo, 15% on S", "0.58: filled, 51% on Rh, 31% on Mo, 18% on S"], "r²SCAN+rVV10 with spin–orbit coupling": ["0.62 (×2): filled", "0.72 (×2): filled", "0.81 (×2): filled"]}, "charge_correction_eV": 0.73, "nearest_atoms": ["Rh 0.00 0.00 1.73", "Mo 1.58 0.91 -0.09", "Mo 0.00 -1.82 -0.09", "Mo -1.58 0.91 -0.09", "S -1.54 2.67 1.49", "S 1.54 -2.67 1.49", "S 3.08 0.00 1.49", "S 1.54 2.67 1.49", "S -3.08 0.00 1.49", "S -1.54 -2.67 1.49", "S 0.00 0.00 -1.61"]}], "run_times": ["r²SCAN+rVV10 single point in our DFT code (48 atoms): 16 s on 4 vCPUs (AMD EPYC).", "r²SCAN+rVV10 rough relaxations of the search, up to eight in turn, in our DFT code, 15 runs (48 atoms): 53 to 1,499 s each on 4 vCPUs (AMD EPYC 9755).", "relaxations with a learned potential, and not DFT (48 atoms): 2 s on one shared H100.", "r²SCAN+rVV10 single point in our DFT code, 5 runs (108 atoms): 25 to 181 s each on 16 vCPUs (AMD EPYC, AMD EPYC 9755).", "r²SCAN+rVV10 relaxation in our DFT code, 9 runs (108 atoms): 61 to 342 s each on 16 vCPUs (AMD EPYC 9755, Intel Xeon 6975P-C).", "HSE06 single point in our DFT code (108 atoms): 13 s on one H200.", "HSE06 relaxation in our DFT code, 6 runs (108 atoms): 11 to 34 s each on one H100.", "HSE06 search for a lower electronic state in our DFT code, 3 runs (108 atoms): 38 to 52 s each on one H100.", "r²SCAN+rVV10 search for a lower electronic state in our DFT code, 3 runs (108 atoms): 408 to 570 s each on 16 vCPUs (AMD EPYC 9755).", "screened hybrid single point in our DFT code (108 atoms): 22 s on one H200.", "screened hybrid single point with a search for a lower electronic state in our DFT code, 3 runs (108 atoms): 32 to 114 s each on one H100.", "rev-vdW-DF2 single point in our DFT code (108 atoms): 21 s on 16 vCPUs (AMD EPYC).", "rev-vdW-DF2 relaxation with a search for a lower electronic state in our DFT code, 3 runs (108 atoms): 140 to 356 s each on 16 vCPUs (AMD EPYC 9755, Intel Xeon 6975P-C).", "r²SCAN+rVV10 spin–orbit single point in our DFT code (108 atoms): 10 s on one H200.", "r²SCAN+rVV10 spin–orbit single point with a search for a lower electronic state in our DFT code, 3 runs (108 atoms): 16 to 44 s each on one H100."]}